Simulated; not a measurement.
{"formula": "Sr2MgP2", "space_group": "Cmc2_1", "property": "band gap", "method": {"name": "HSE06, without phonons or spin–orbit coupling, but for the values that name the coupling", "program": "dft", "known_error": "In our tests on 150 semiconductors to which it gave 1 to 4 eV, HSE06 missed the measured gap by 0.3 eV on average, and was up to about 1 eV too narrow in ionic ones."}, "notes": ["Coordinates of k are in the reciprocal axes of the conventional cell."], "structure": {"cell": {"a": 4.321, "b": 16.373, "c": 7.532}, "sites": [["Sr", "4a", 0, 0.0386, 0], ["Sr", "4a", 0, 0.2038, 0.3342], ["Mg", "4a", 0, 0.4052, 0.1474], ["P", "4a", 0, 0.1706, 0.7289], ["P", "4a", 0, 0.4415, 0.7992]], "relaxed_in": "r²SCAN+rVV10", "starting_structure": "a calculated one, made by putting other elements into a structure from the Materials Project or the Crystallography Open Database and relaxing it with the learned potential PET-OMat"}, "values": {"band_gap_eV": 1.97, "gap_type": "indirect", "valence_top_at": "Γ", "conduction_bottom_at": "zone-boundary point k = (0, 1, 0)", "least_direct_gap_eV": 2.22, "least_direct_gap_at": "zone-boundary point k = (0, 1, 0)", "band_gap_with_spin_orbit_eV": 1.96}, "ground_state": {"method": "r²SCAN+rVV10", "program": "dft", "energy_above_hull_meV_per_atom": 0, "band_gap_eV": 1.61, "magnetic_order": "none"}, "notes_on_the_results": {"notes": ["The gap with spin–orbit coupling is HSE06's, less the 0.01 eV that the coupling takes from the gap in r²SCAN on this structure."]}, "run_times": {"this_property": ["HSE06 single point (10 atoms, 48 k-points): 16 s on 16 vCPUs (AMD EPYC).", "r²SCAN single point, 2 runs (10 atoms): 11 s (40 k-points) and 21 s (160 k-points) on 4 vCPUs (AMD EPYC).", "r²SCAN single point with band energies, 2 runs (10 atoms, 40 k-points): 14 s (bands at 8 k-points) and 22 s (bands at 66 k-points) on 4 vCPUs (AMD EPYC).", "r²SCAN+SOC single point with band energies (10 atoms, 40 k-points, with a search for the band edges over many further k-points): 30 s on 16 vCPUs (AMD EPYC).", "Together these used 17 vCPU-minutes.", "Of these, the runs added for a study of the band edges with spin–orbit coupling (methods run: r²SCAN, r²SCAN+SOC) used 13 vCPU-minutes.", "A calculation may also rest on runs that weren't added for it."]}}